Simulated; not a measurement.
{"formula": "MgVO2", "space_group": "R-3m", "property": "infrared spectrum", "method": {"name": "PBEsol+U (U = 2.4 eV on V), from the harmonic vibrations at Γ and the Born charges", "program": "dft", "known_error": "In our tests of r²SCAN on 200 measured infrared and Raman lines of 41 crystals, half of the frequencies were within 1.6% and nine in ten within 7%, soft ones worst, but no intensity was compared with a measurement; none of those tests was in PBEsol+U."}, "notes": ["By symmetry, the optical modes are A1g + Eg, seen in Raman spectra alone; and 2A2u + 2Eu, seen in infrared spectra alone.", "The magnetic order has less symmetry than the atoms, and the modes are averaged over its domains, so any splitting that it causes is left out.", "The lines are at their harmonic, transverse frequencies. Stability away from Γ wasn't calculated. Intensities are areas, averaged over directions and for a mole of the formula as it's written. A relative one has the largest as 100, and is null where symmetry forbids the line. Brackets give the direction of the field that is absorbed. Only the main shares of the kinetic energy are given. A line with no motion named may still stretch bonds.", "The remaining notes are on the crystal's structure and ground state.", "In our tests on oxides, the gap in r²SCAN with a U missed measured ones by 0.5 eV on average, and was about as often too wide as too narrow.", "r²SCAN+U can choose the wrong magnetic order, or give one to a crystal that really has none."], "caution": "The crystal's structure or ground state is in some doubt; see the notes after the results.", "values": {"infrared_active_lines": 4, "strongest_line_cm-1": 439, "its_intensity_km_per_mol": 1377, "total_intensity_km_per_mol": 2232, "highest_polar_longitudinal_frequency_cm-1": 665, "lines": [{"frequency_cm-1": 263, "symmetry": "Eu (⊥ c)", "relative_intensity": 2, "raman_active": false, "kinetic_energy": "Mg 64%, V 36%"}, {"frequency_cm-1": 399, "symmetry": "Eg", "relative_intensity": null, "raman_active": true, "kinetic_energy": "O 100%"}, {"frequency_cm-1": 426, "symmetry": "A2u (∥ c)", "relative_intensity": 54, "raman_active": false, "kinetic_energy": "Mg 57%, O 43%", "motion": "stretches Mg–O"}, {"frequency_cm-1": 431, "symmetry": "A2u (∥ c)", "relative_intensity": 6, "raman_active": false, "kinetic_energy": "V 52%, O 27%, Mg 20%", "motion": "stretches V–O"}, {"frequency_cm-1": 439, "symmetry": "Eu (⊥ c)", "relative_intensity": 100, "raman_active": false, "kinetic_energy": "O 70%, V 17%", "motion": "stretches V–O and Mg–O"}, {"frequency_cm-1": 552, "symmetry": "A1g", "relative_intensity": null, "raman_active": true, "kinetic_energy": "O 100%", "motion": "stretches V–O and Mg–O"}]}, "structure": {"cell": {"a": 2.988, "c": 14.992}, "sites": [["Mg", "3a", 0, 0, 0], ["V", "3b", 0, 0, 0.5], ["O", "6c", 0, 0, 0.2543]], "relaxed_in": "r²SCAN+U (U = 1 eV on V)", "starting_structure": "a calculated one from the Open Quantum Materials Database"}, "ground_state": {"method": "r²SCAN+U", "program": "dft", "energy_above_hull_meV_per_atom": 0, "magnetic_order": "antiferromagnetic"}, "notes_on_the_results": {"notes": ["Perturbation theory here doesn't take r²SCAN+U with spin, so the crystal was relaxed again in PBEsol+U, with a U of 2.4 eV on V. These results are for that crystal, and the structure that is given is the one from which it began. The new cell is 0.5% smaller, and its gap on the k-mesh is 1.92 eV.", "The Born charges, as means over directions and each element's atoms, are 2.23 for Mg, 1.75 for V and −1.99 for O.", "The remaining notes are on the crystal's structure and ground state.", "The lowest calculated mixture of competing phases rests on the fitted energy of V, with which that metal's compounds are usually off by 0.1 eV for each of its atoms, and seldom by over 0.3. Alloys and other metal-rich compounds of V are left out in r²SCAN+U, and one of them might lower the mixture.", "A non-collinear magnetic order, of which none was calculated, is likely to be lower.", "In its magnetic order, a distortion strains the crystal by up to 0.5% and shifts atoms by up to 0.05 Å, which is averaged out in the structure that is given."]}, "run_times": {"this_property": ["PBEsol+U single point (16 atoms, 60 k-points, spin-polarised): 11 s on 4 vCPUs (Intel Xeon).", "PBEsol+U single point (16 atoms, 240 k-points, spin-polarised): 15 s on 16 vCPUs (Intel Xeon).", "PBEsol+U relaxation (16 atoms, 60 k-points, spin-polarised, 4 steps): 16 s on 16 vCPUs (AMD EPYC).", "PBEsol+U single point with band energies, 4 runs (16 atoms, 240 k-points, spin-polarised): from 9 s (bands at 15 k-points) to 29 s (bands at 147 k-points) on 16 vCPUs, summing to 63 s.", "PBEsol+U DFPT Γ-point phonons, permittivity and Born charges with their ground state (16 atoms, 120 k-points, 288-point k-mesh for the field's response in a reduced basis, spin-polarised): 16 min on 16 vCPUs (AMD EPYC).", "Together these used 4.7 vCPU-hours."]}}